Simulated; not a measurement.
{"formula": "AcMgIO6", "space_group": "P312", "property": "Bader charges", "method": {"name": "r²SCAN, with Bader's analysis of the density", "program": "our DFT code", "known_error": "In our tests on over 100 crystals, our DFT code's and VASP's mean charges of an element differed by 0.01 e in the median, and by about 0.3 e at most, in perchlorates, where our DFT code's match a calculation with all the electrons."}, "notes": ["A Bader charge is not an oxidation state: in a salt it's usually smaller, and in an alloy it also counts how the atoms share the space.", "Our own script averages the atoms' charges, and gives any maximum of the density on a bond between two like atoms of a non-metal or metalloid to those atoms.", "The values leave out spin–orbit coupling.", "The remaining notes are on the crystal's structure and ground state.", "The gap in r²SCAN is typically 20 to 30% too narrow, by our tests."], "values": {"mean_charges_e": {"Mg": 1.76, "Ac": 2.44, "I": 3.67, "O": -1.31}, "mean_basin_volumes_Å3": {"Mg": 4.6, "Ac": 22.8, "I": 8.3, "O": 15.3}}, "structure": {"cell": {"a": 5.261, "c": 5.324}, "sites": [["Mg", "1a", 0, 0, 0], ["Ac", "1d", "1/3", "2/3", 0.5], ["I", "1e", "2/3", "1/3", 0], ["O", "6l", 0.3608, 0.055, 0.7974]], "relaxed_in": "r²SCAN", "starting_structure": "a calculated one from the Alexandria database"}, "ground_state": {"method": "r²SCAN", "program": "our DFT code", "energy_above_hull_meV_per_atom": 0, "magnetic_order": "none"}, "run_times": {"this_property": ["Our DFT code, r²SCAN single point with Bader charges (9 atoms, 7×7×7 k-mesh): 37 s on 4 vCPUs (Intel Xeon)."]}}